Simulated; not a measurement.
{"formula": "BeSnAs2", "space_group": "I-42d", "property": "orbital make-up of the electronic states", "method": {"name": "r²SCAN, with Löwdin's projections of the states", "program": "our DFT code", "known_error": "In our tests on 61 crystals, our DFT code and VASP agreed within 0.05 eV on a centre and 1 point on a share nine times in ten, but another choice of orbitals often changes a share by 10 to 60% of itself, and typically moves a centre by 0.1 eV, or by 0.3 for an early metal's d and 0.7 for a metal's p."}, "notes": ["Our DFT code projects the states on free atoms' orbitals, made orthogonal by Löwdin's method, and our own script averages over energy, so counts and shares are approximate.", "A shell's centre is the mean energy of the middle 80% of its filled states, over all its element's atoms, and its marks are the means around their 10% and 90% points. Its count includes its share of the bonds, so a formally empty shell has one too.", "Energies are from the valence-band top, and states are counted down to −17 eV. A shell may have gaps between its marks, so its centre is a mean and needn't be a level. Weight in a distant band can pull a mark far out, and the centre too.", "The shares of the highest filled and the lowest empty state are means over any states that are degenerate with them. Those within 0.3 eV can differ, since a flatter band nearby can outweigh that state.", "The rest of the states lies in shells that aren't named, such as most elements' outer s, or in no orbital, as between the atoms.", "These states are calculated without spin–orbit coupling, which would split Sn 5p.", "The remaining notes are on the crystal's structure and ground state.", "With spin–orbit coupling a gap in r²SCAN is usually too narrow, so it needn't be nearer the real one than the gap without."], "values": {"filled_shells": {"Sn 5s": {"electrons_per_atom": 1.3, "centre_eV": -7.82, "lower_mark_eV": -12.1, "upper_mark_eV": -4.9}, "Sn 5p": {"electrons_per_atom": 2.2, "centre_eV": null, "lower_mark_eV": null, "upper_mark_eV": -1.4}, "As 4s": {"electrons_per_atom": 1.4, "centre_eV": -11.02, "lower_mark_eV": -12.3, "upper_mark_eV": -6.7}, "As 4p": {"electrons_per_atom": 3.6, "centre_eV": -3.0, "lower_mark_eV": -6.2, "upper_mark_eV": -1.1}}, "shares_within_0.3_eV_of_the_valence_band_top_percent": {"As 4p": 80, "Sn 5p": 9, "As 4s": 1, "the rest": 10}, "shares_within_0.3_eV_of_the_conduction_band_bottom_percent": {"As 4p": 45, "Sn 5s": 27, "Sn 5p": 10, "As 4s": 4, "the rest": 14}, "shares_of_the_highest_filled_state_percent": {"As 4p": 83, "Sn 5p": 7, "As 4s": 1, "the rest": 9}, "shares_of_the_lowest_empty_state_percent": {"As 4p": 47, "Sn 5s": 31, "Sn 5p": 8, "As 4s": 2, "the rest": 12}}, "structure": {"cell": {"a": 5.613, "c": 11.295}, "sites": [["Be", "4a", 0, 0, 0], ["Sn", "4b", 0, 0, 0.5], ["As", "8d", 0.1974, 0.25, 0.125]], "relaxed_in": "r²SCAN", "starting_structure": "a calculated one from the Materials Project"}, "ground_state": {"method": "r²SCAN", "program": "our DFT code", "energy_above_hull_meV_per_atom": 0, "magnetic_order": "none"}, "notes_on_the_results": {"notes": ["Part of Sn 5p lies far down, among the s bands, which pull its lower mark down to −11.2 eV, and can pull its centre too, which comes out at −4.00 eV, so neither is given as a value.", "The remaining notes are on the crystal's structure and ground state.", "At its size, the gap in r²SCAN is typically 20 to 40% too narrow, by our tests, and can be under half the real one."]}, "run_times": {"this_property": ["Our DFT code, r²SCAN single point with density of states (8 atoms, 5×5×5 k-mesh, 11×11×11 k-mesh for the density of states): 14 s on 16 vCPUs (AMD EPYC)."]}}